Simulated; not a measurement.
{"what": "The passage of one Ru atom through monolayer 1H-TaS₂ with no defect.", "series": ["Metals through monolayer 1H-TaS₂ with no defect (the metal changes)", "Ru through openings in monolayer 1H-TaS₂ (the opening changes)", "Ru through sheets with no defect (the sheet changes)"], "method": "Plane-wave PAW DFT in our DFT code, with a smooth cutoff about 450 eV, Gaussian smearing of 0.1 eV, a dipole correction and a search for lower electronic states at each minimum and top. Structures, and every value that names no other method, are from rev-vdW-DF2 on a shifted 2×2 k-mesh, at its own lattice constant. The values of r²SCAN+rVV10, RPBE are single points at those structures, and not their own minima or saddles. RPBE has no dispersion. In our tests r²SCAN+rVV10 made cells of this sheet magnetic with no guest, which is probably false and makes that method's values noisy. Each value under energies includes the change that rev-vdW-DF2 gave on a shifted 4×4 k-mesh. The periodic cell is neutral, with one guest, and the sheet free-standing, with no substrate, metal film or field. Energies are static, with no zero-point or thermal terms, and with collinear spin and no spin–orbit coupling.", "search": "The learned potential PET-MAD-S 1.6 proposed the structures: it dropped the atom on up to ten spots of each face (or of one, where they're alike) and put it at 16 random places in the sheet, all within 2.5 Å of the cell's middle, and relaxed 14 ways through, of which 3 had their minima relaxed in DFT. The minima and tops given here were then relaxed in rev-vdW-DF2, with every atom free and the cell fixed, the tops by a climbing elastic band. The atom was also dropped on any of the usual sites that those lacked in rev-vdW-DF2 itself. The path is the lowest over all those hops, which may be joined through copies by symmetry. Hops that looked far lower than the highest weren't climbed. No path was tried on which the atom stays behind in place of one of the sheet's, so a lower route may exist.", "lab_check": "The barriers are unchecked, as we found no measured one for a metal's passage through a known opening. Against related measurements, mostly on supported sheets or bulk crystals, r²SCAN+rVV10 missed two of our marks. Taking a top under the free atom's energy plus 0.3 eV as passable, it gave 4 of 5 reported outcomes (3 of them inferred with DFT's help), but not the only one that was blocked, Au at bilayer silica. For K on graphene it gave a binding 46% (0.46 eV) stronger, and a height just over 7% lower, than those on graphite, against marks of 25% and 7%. It met our marks on 6 bond lengths in graphene's holes (1.2% off on average; 4 are EXAFS fits of N-doped carbon powders) and on adatoms' sites and magnetism (5 of 6 right, but not Co's site).", "known_errors": "The search can miss a lower path or minimum. A second one, with other random starts and twice the effort, moved 5 of 58 random cases' barriers by over 0.1 eV: one down by 0.4 eV (53%), and four up by 8 to 14%. Another learned potential led DFT to a barrier over 0.1 eV lower in 2 of 27 (by 4 to 5%), and to such a deeper minimum in 1 of 28 (by 7% of its binding). Cells about twice as large moved 10 barriers by 0.05 eV on average (1.5% of their mean, but 45% of the smallest), and their binding energies by up to 7%, though the cases that depend most on the k-mesh weren't among them. In 4 cases VASP, on the same structures, differed by up to 0.02 eV in the barrier (at most 8%) and up to 0.13 eV in the binding energy (29% of that one).", "definitions": "A minimum counts if the guest has pulled none of the sheet's atoms from its place, or else only where no other was found. A landing is the lowest such one that an atom dropped from that side relaxed into, which can lie within the sheet, or at which the proposed paths stopped at over 2.1 Å from the middle on that side, if the way from there has the same top. A barrier is the path's top over that landing, so it leaves out the energy to get away again afterwards. The binding energy is the free atom's and the empty sheet's, less that of the deepest minimum that counts, which needn't lie on the path. A height is over the sheet's middle plane, as that lies about the atom. The solid metal is hcp Ru.", "empty_sheet": {"cell": "Ta16S32", "unstrained_lattice_constant_A": 3.325, "faces_are_alike": true, "widest_straight_channel_radius_to_the_nuclei_A": 1.92, "cell_moment_muB": {"rev-vdW-DF2": 0.0, "r²SCAN+rVV10": 0.02, "RPBE": 0.05}, "work_function_of_the_upper_face_eV": 6.12}, "free_atom_moment_muB": {"rev-vdW-DF2": 4.0, "r²SCAN+rVV10": 4.0, "RPBE": 4.0}, "outcome": "A trap lies on the path, out of which the atom has to climb about 2.9 eV in rev-vdW-DF2, more than the barrier from above.", "energies": {"barrier_from_above_eV": {"rev-vdW-DF2": 2.12, "r²SCAN+rVV10": 2.41, "RPBE": 2.24}, "binding_energy_eV": {"rev-vdW-DF2": 6.06, "r²SCAN+rVV10": 5.17, "RPBE": 4.89}, "top_over_the_free_atom_eV": {"rev-vdW-DF2": -3.18, "r²SCAN+rVV10": -2.02, "RPBE": -1.86}, "top_over_the_deepest_minimum_eV": {"rev-vdW-DF2": 2.88, "r²SCAN+rVV10": 3.15, "RPBE": 3.03}, "deepest_minimum_over_the_solid_metal_eV": {"rev-vdW-DF2": 1.11}, "top_over_the_solid_metal_eV": {"rev-vdW-DF2": 3.98}}, "landing_from_above": {"nearest_neighbours_A": {"S": [2.22, 2.24, 2.25], "Ta": [2.63, 2.64, 2.71]}, "guest_hirshfeld_moment_muB": 0.0, "guest_bader_charge_e": 0.0, "largest_move_of_a_sheet_atom_A": 0.41, "cell_moment_muB": {"rev-vdW-DF2": 0.0, "r²SCAN+rVV10": 0.49, "RPBE": 0.83}, "work_function_of_the_upper_face_eV": 5.8}, "top_of_the_path": {"nearest_neighbours_A": {"S": [2.27, 2.36, 2.47, 2.51], "Ta": [2.38, 2.59, 2.83, 3.03]}, "guest_hirshfeld_moment_muB": 0.0, "guest_bader_charge_e": 0.08, "sheet_bonds_opened": ["S–Ta from 2.48 to 3.25 Å", "S–Ta from 2.48 to 3.46 Å", "S–Ta from 2.48 to 3.88 Å"], "largest_move_of_a_sheet_atom_A": 0.86, "cell_moment_muB": {"rev-vdW-DF2": 0.0, "r²SCAN+rVV10": 1.71, "RPBE": 0.0}, "work_function_of_the_upper_face_eV": 5.8, "energy_of_bending_the_sheet_alone_eV": 4.96}, "structures": {"about": "Cartesian positions in Å, from rev-vdW-DF2, of the guest and of 24 of the sheet's atoms about its way.", "cell": [[13.302, 0.0, 0.0], [-6.651, 11.52, 0.0], [0.0, 0.0, 17.0]], "empty": ["Ta 0.00 1.92 0.00", "S 1.66 0.96 1.57", "S 1.66 0.96 -1.57", "Ta -1.66 4.79 0.00", "S 0.00 3.84 1.57", "S 0.00 3.84 -1.57", "Ta 1.66 -0.96 0.00", "S 3.32 -1.92 1.56", "S 3.32 -1.92 -1.56", "Ta 3.31 1.92 0.00", "S -4.99 0.96 1.57", "S -4.99 0.96 -1.57", "Ta -4.98 -0.96 0.00", "S -3.33 -1.92 1.57", "S -3.33 -1.92 -1.57", "Ta -3.33 1.92 0.00", "S -1.66 0.96 1.57", "S -1.66 0.96 -1.57", "S -3.32 3.84 1.57", "S -3.32 3.84 -1.57", "Ta -0.01 -3.83 0.00", "Ta -1.67 -0.96 0.00", "S 0.00 -1.92 1.57", "S 0.00 -1.92 -1.57"], "landing_from_above": ["Ru -0.04 0.03 1.84", "Ta 0.02 1.99 0.08", "S 1.94 1.08 1.77", "S 1.63 0.93 -1.46", "Ta -1.65 4.78 -0.01", "S 0.00 3.89 1.60", "S 0.00 3.82 -1.57", "Ta 1.75 -1.01 0.10", "S 3.38 -1.95 1.61", "S 3.30 -1.91 -1.57", "Ta 3.34 1.93 -0.03", "S -5.06 0.98 1.51", "S -4.98 0.94 -1.61", "Ta -4.97 -0.97 -0.02", "S -3.37 -1.94 1.60", "S -3.31 -1.91 -1.57", "Ta -3.36 1.94 -0.02", "S -1.97 1.13 1.77", "S -1.63 0.94 -1.44", "S -3.38 3.89 1.51", "S -3.30 3.84 -1.61", "Ta -0.01 -3.85 -0.03", "Ta -1.71 -1.01 0.08", "S 0.04 -2.21 1.77", "S 0.01 -1.88 -1.46"], "top_of_the_path": ["Ru -0.52 0.50 -0.55", "Ta 0.37 2.68 -0.17", "S 1.46 0.93 1.37", "S 1.62 0.89 -1.72", "Ta -1.68 4.85 -0.11", "S -0.03 4.03 1.65", "S 0.07 4.20 -1.87", "Ta 1.74 -1.11 0.03", "S 3.37 -1.96 1.59", "S 3.30 -1.95 -1.59", "Ta 3.27 1.96 -0.11", "S -4.95 1.00 1.46", "S -5.04 0.87 -1.60", "Ta -5.05 -1.00 0.09", "S -3.60 -2.06 1.91", "S -3.23 -1.89 -1.22", "Ta -3.22 1.86 -0.25", "S -1.78 0.84 1.41", "S -1.95 1.10 -2.19", "S -3.25 3.75 1.40", "S -3.29 3.90 -1.69", "Ta 0.04 -3.91 0.14", "Ta -1.66 -1.45 0.71", "S 0.22 -2.14 1.92", "S -0.18 -1.86 -1.35"]}, "run_times": ["relaxation with rev-vdW-DF2 in our DFT code (3 atoms): 9 s on 8 vCPUs (AMD EPYC).", "starting structures, relaxed by the learned potential PET-MAD-S 1.6 (48 atoms): 29 s on 4 vCPUs (AMD EPYC).", "rev-vdW-DF2 relaxations in our DFT code, with searches for lower electronic states, 17 runs (48 to 49 atoms): 63 to 382 s each on 16 vCPUs (AMD EPYC).", "a search for resting places and paths, by the learned potential PET-MAD-S 1.6 (49 atoms): 826 s on 8 vCPUs (AMD EPYC).", "rev-vdW-DF2 climbing elastic band in our DFT code, with a search for lower electronic states at its top, 5 runs (49 atoms): 338 to 671 s each on 16 vCPUs (AMD EPYC).", "single points in our DFT code, with searches for lower electronic states, by rev-vdW-DF2, r²SCAN+rVV10, RPBE, 5 runs (1 to 49 atoms): 52 to 1,512 s each on 16 vCPUs (AMD EPYC).", "single points in our DFT code, with searches for lower electronic states, by rev-vdW-DF2 (48 atoms): 94 s on 16 vCPUs (AMD EPYC).", "rev-vdW-DF2 relaxation of the solid metal in our DFT code (2 atoms): 9 s on 8 vCPUs (AMD EPYC)."]}